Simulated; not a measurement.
{"formula": "CsPb2Br5", "space_group": "I4/mcm", "property": "relaxed structure and ground state", "method": {"name": "r²SCAN+D4", "program": "dft", "in_general": "The crystal is relaxed with density functional theory in a plane-wave PAW code, using r²SCAN+D4, with spin. That is r²SCAN, a meta-GGA functional, with the D4 correction for dispersion forces. DFT starts from a learned potential's guess (PET-MAD or PET-OMat) where that lies near the starting structure, and from the starting structure too where the guess goes far. A few collinear magnetic orders are tried wherever a moment survives, and the relaxation keeps the starting symmetry unless such an order lowers it. All this is at 0 K, for perfectly ordered crystals, without zero-point energy, spin–orbit coupling or a Hubbard U. D4 adds an attraction between pairs of atoms, whose strength goes by their elements, their numbers of neighbours and their estimated charges, and a term for triples. For many elements the pairs' strength can change abruptly with the number of neighbours, which put steps of up to 40 meV per atom in the energies of their measured crystals as we scaled the cells. Such steps turned up with Be, Na, Mg, K, Ca, Cr, Mn, Fe, Co, Ni, Rb, Sr, Tc, Ru, Pd, In, Sn, Cs, Ba, Eu, Re, Os, Tl and Pb, though seldom with some of them. Smaller ones, of up to about 7 meV per atom, also turned up with some of the other elements, most often Mo and W.", "caveats": ["Spin–orbit coupling, which is left out, may narrow this gap. In our tests on 186 insulators with lead, pooled over methods from PBE and r²SCAN to hybrids and G₀W₀, it took 0.3 eV off the gap in the median, and up to 1.4."]}, "notes": ["The dispersion term of r²SCAN+D4 can change abruptly with an atom's number of neighbours. As we scaled measured crystals' cells, this put steps of up to 5 meV per atom in the energies of some with Cs, and of up to 13 meV per atom in the energies of some with Pb. We didn't check this crystal or its elements' references for such a step. One could make its cell and energy wrong."], "structure": {"cell": {"a": 8.491, "c": 15.263}, "sites": [["Cs", "4a", 0, 0, 0.25], ["Pb", "8h", 0.1669, 0.6669, 0], ["Br", "4c", 0, 0, 0], ["Br", "16l", 0.1534, 0.6534, 0.3711]], "relaxed_in": "r²SCAN+D4", "starting_structure": "a calculated one from the Materials Project", "before_relaxation": {"space_group": "I4/mcm", "cell": {"a": 8.537, "c": 15.586}, "sites": [["Cs", "4a", 0, 0, 0.25], ["Pb", "8h", 0.1674, 0.6674, 0], ["Br", "4c", 0, 0, 0], ["Br", "16l", 0.1538, 0.6538, 0.3736]]}}, "values": {"volume_Å3_per_atom": 34.38, "density_g_per_cm3": 5.72, "formation_energy_eV_per_atom": -1.343, "band_gap_eV": 3.44, "least_direct_gap_eV": 3.67, "magnetic_order": "none"}, "notes_on_the_results": {"notes": ["Relaxed CsPb₂Br₅: space group I4/mcm, 16 atoms in the primitive cell, 34.38 Å³ per atom, 5.72 g/cm³", "Neighbours: Cs has 10 Br (8 at 3.71 and 2 at 3.82 Å). Pb has 8 Br (2 at 2.92, 2 at 3.16 and 4 at 3.36 Å). Br1 has 4 Pb at 3.16 Å and 2 Cs at 3.82 Å. Br2 has 3 Pb (1 at 2.92 and 2 at 3.36 Å) and 2 Cs at 3.71 Å.", "Formation energy: −1.343 eV per atom, from bcc Cs (space group Im-3m), fcc Pb (space group Fm-3m) and solid Br₂ (space group Cmce).", "Magnetism: no moments survive from a start with parallel spins.", "Band gap (r²SCAN+D4): 3.44 eV, indirect, from a point near k = (0.5, 0, 0.03) to the zone-boundary point k = (0, 0, 1). The least direct gap is 3.67 eV, at a point near k = (0.07, 0.07, 1). Spin–orbit coupling, which is left out, may narrow this gap. In our tests on 186 insulators with lead, pooled over methods from PBE and r²SCAN to hybrids and G₀W₀, it took 0.3 eV off the gap in the median, and up to 1.4. Here k is in the reciprocal axes of the conventional cell."]}, "run_times": {"this_calculation": ["The learned potential PET-MAD, first guess at the structure, which DFT may not use (16 atoms): 8 s on 4 vCPUs (AMD EPYC).", "r²SCAN+D4 single point, 2 runs (16 atoms): 9 s (75 k-points) and 11 s (16 k-points, spin-polarised) on 4 vCPUs (AMD EPYC).", "r²SCAN+D4 relaxation (16 atoms, 16 k-points, 6 steps): 15 s on 4 vCPUs (AMD EPYC).", "r²SCAN+D4 single point with band energies, 2 runs (16 atoms, 16 k-points): 11 s (bands at 38 k-points) and 13 s (bands at 31 k-points) on 16 vCPUs (Intel Xeon).", "r²SCAN+D4 single point with band energies (16 atoms, 16 k-points, bands at 6 k-points): 9 s on 4 vCPUs (AMD EPYC).", "Together these used 9.9 vCPU-minutes."]}}